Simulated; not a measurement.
{"formula": "HgInPSe", "space_group": "R3m", "property": "spin–orbit splittings at the band edges", "method": {"name": "r²SCAN with spin–orbit coupling", "program": "dft", "known_error": "In our tests on 11 semiconductors with no atom heavier than tellurium, r²SCAN's split-off energies were typically 5% under the measured ones (in Carrier and Wei, arXiv:cond-mat/0403409), while its gaps are usually too narrow, and its spin splittings have had only one test against measurement (Sakano et al., arXiv:1205.3005)."}, "notes": ["The bands, and so the gap, were made self-consistent with spin–orbit coupling, with no atom moved.", "Coordinates of k are in the reciprocal axes of the conventional cell.", "The remaining notes are on the crystal's structure and ground state.", "The ground state's two gaps alone don't show whether spin–orbit coupling has inverted the bands."], "caution": "Some of these results are doubtful; see the notes after them.", "structure": {"cell": {"a": 4.214, "c": 21.061}, "sites": [["Hg", "3a", 0, 0, 0], ["In", "3a", 0, 0, 0.4867], ["P", "3a", 0, 0, 0.1171], ["Se", "3a", 0, 0, 0.6111]], "relaxed_in": "r²SCAN+rVV10", "starting_structure": "a calculated one, made by putting other elements into a structure from the Materials Project or the Crystallography Open Database and relaxing it with the learned potential PET-OMat"}, "values": {"r²SCAN_gap_without_the_coupling_eV": 0.27, "r²SCAN_gap_with_the_coupling_eV": 0.19, "valence_top_at": "near k = (0, 0, 0.06)", "conduction_bottom_at": "Γ", "valence_spin_splitting_meV": 5, "valence_spin_splitting_coefficient_α_eV_Å": 0.14, "conduction_spin_splitting_meV": 2, "conduction_spin_splitting_coefficient_α_eV_Å": 0.46}, "ground_state": {"method": "r²SCAN+rVV10", "program": "dft", "energy_above_hull_meV_per_atom": 29, "magnetic_order": "none"}, "notes_on_the_results": {"notes": ["In so narrow a gap the coupling may have inverted the bands, which this calculation doesn't check.", "r²SCAN's gap with the coupling, 0.19 eV, is well under HSE06's with spin–orbit coupling, 0.54, which can make the spin splittings many times too large.", "Without the coupling, the valence edge at Γ has three levels within 252 meV. With it, the second pair of levels there lies 117 meV lower than the first, and the third 357 meV lower. The closest fit to one threefold level has a split-off energy of 162 meV. That doesn't count as a value, since unrelated levels can fit an energy so far under their spread by chance.", "Without the coupling, the conduction edge isn't a threefold level that lies clear of the other bands, so it gets no split-off energy.", "Spins at the valence edge: the band's two branches lie 4.9 meV apart. The edge lies 0.017 Å⁻¹ from Γ, where time reversal makes them meet, and 1.2 meV higher than the band there. Near Γ they part by 2αk, with a linear coefficient α of 0.14 eV Å along [1 0 −3] and next to nothing across it. The two branches carry next to no spin.", "Spins at the conduction edge: the band's two branches lie 1.8 meV apart. Near Γ they part by 2αk, with a linear coefficient α of 0.46 eV Å across [0 0 1] and next to nothing along it. The spins circle round the point at right angles to k, in Rashba's pattern. Their component along any one axis makes up at most 50% of their squared length, with each direction of k weighted by its splitting squared.", "The remaining notes are on the crystal's structure and ground state.", "In r²SCAN+rVV10, a gap as narrow as this crystal's is often half the real one, or less."]}, "run_times": {"this_property": ["r²SCAN single point, 2 runs (4 atoms): 3 s (108 k-points) and 5 s (392 k-points) on 4 vCPUs (AMD EPYC).", "r²SCAN single point with band energies, 3 runs (4 atoms, 242 k-points): from 4 s (bands at 3 k-points) to 11 s (bands at 150 k-points) on 4 vCPUs (AMD EPYC), summing to 20 s.", "r²SCAN+SOC single point with band energies (4 atoms, 196 k-points, with a search for the band edges): 16 s on 16 vCPUs (AMD EPYC).", "Together these used 6.1 vCPU-minutes."]}}